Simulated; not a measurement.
{"film": "amorphous InGaZnO₄ of low density (4.75 g/cm³)", "defect": "one H in an oxygen vacancy", "method": "Plane-wave PAW DFT in VASP 6.6.1, with the potentials In_d, Ga_d_GW, Zn, O and H, at 450 eV, in a periodic amorphous cell of about 72 metal atoms, made self-consistent at the one k-point (¼, ¼, ¼). Each run begins with a rough one in PBEsol, which in a charged cell gives a BRMIX warning, as it starts from neutral atoms. Every run is a single point at a structure that r²SCAN relaxed in our DFT code, in a cell that a learned potential had quenched. A defect's structure is a minimum from a search about one site. It needn't be the lowest there, nor its charge the stable one. The cell has one defect for about 100 O, and a uniform background cancels any charge. Its O are matched to the perfect film's by the least movement, which also names any vacant site, and a distance from the defect is from the nearest of that site and its H. r²SCAN and LAK are meta-GGAs, and HSE06 is a screened hybrid. A quadrupole coupling, as NMR sees it, is C_Q = eQV_zz/h, where V_zz is the largest principal value in size of the electric field gradient at the nucleus, with the atoms at rest and no spin. η is that tensor's asymmetry, from 0 to 1, and near 1 the sign of C_Q means little. Q is 2.85783 for ²H, −25.58 for ¹⁷O, 772 for ¹¹⁵In, 107 for ⁷¹Ga and 122 for ⁶⁷Zn, in mb (Pyykkö, Mol. Phys. 116, 1328, 2018), the last good to 8%. The cores are frozen, so their polarisation is left out. The atoms described are any H, any hydroxyl's O, the nearest metal to any H on metal and, where electrons are trapped, the nearby metal or pair of metals whose spheres gain most s electrons in r²SCAN. Beside an H, those must also match the metals that hold the electrons in our DFT code. If that leaves no O or no metal, the most changed one is added, which is that within 4 Å whose 1s level the defect moves most, up or down. In, Ga and Zn count as bonded to O within 2.65, 2.35 and 2.5 Å, and to H within 2.45, 2.2 and 2.25, and H to O within 1.3.", "film's_making": "The film is modelled by 8 cubic, periodic and stoichiometric cells of 168 atoms, with no surface and no hydrogen of their own. A learned potential cooled each from a melt, at 10 K/ps from 1,900 to 700 K, in a swollen box that it then released, which left it less dense, with wider voids. r²SCAN relaxed the cells to zero pressure, though a cube keeps a shear stress of about 1 GPa, and aged them: it put a vacancy (neutral, and +2) or a proton at each O, or a hydride beside each metal atom, relaxed, undid that and relaxed again, and kept any form that was over 0.04 eV lower with no O–O or metal–metal bond. A wider search can still find lower ones. A sputtered or ALD film isn't made so, and its structure may differ.", "known_errors": "Against PySCF's r²SCAN with all electrons in 11 small molecules, the gradients at In, Ga and Zn were on average 10 to 12% too small with the usual potentials, and 2 to 4% with semicore ones, which free the next s and p shells. With either they were about 4% too small at O, and 3% too large at H. In four cells of amorphous InGaZnO₄, semicore potentials raised In's by 10%, Ga's by 9% and Zn's by 4%. No value here is corrected for that. In five defects' cells with the usual potentials, a cutoff of 600 eV or four k-points moved an element's in r²SCAN by under 1% on average. No larger cell was tried, and no second code has repeated a film.", "lab_check": "Against seven measured couplings of Zn, Ga and O in crystalline oxides and hydroxides, r²SCAN's median miss was 20%, which misses our bar of 15%, LAK's 20% and HSE06's 18%. r²SCAN's were 20 to 26% too small at three Ga, 43% at the one Zn, and up to 17% too large at three O. With semicore potentials, which we tried afterwards, its median miss was 18%. We found none at In or H, or in a film.", "series": "Quadrupole couplings: single H atoms in oxygen vacancies in amorphous InGaZnO₄ of low density (4.75 g/cm³)", "cell": {"name": "cell 4, site 97", "atoms_with_no_defect": "In24 Ga24 Zn24 O96", "side_Å": 13.71, "film's_density_g/cm³": 4.75}, "charge": "+1", "hydrogen_is": "H on metal", "metals_about_the_vacant_site_in_the_perfect_film": "In2Zn", "atoms_within_4_Å_of_the_defect_or_described_below,_by_their_numbers_in_this_cell,_xyz_in_Å": "the vacant site: -0.24 -0.24 0.97; H 167: 0.00 0.00 0.00; In 18: 1.69 0.18 0.42; Zn 71: 0.80 -0.17 3.23; In 13: -2.10 -1.25 -0.56; O 131: 0.55 -2.03 2.84; O 89: 1.65 1.18 2.29; Zn 55: -1.38 -2.25 2.67; O 76: -2.93 -1.25 1.47; O 74: -0.67 -2.57 -1.31; O 94: -2.54 0.35 -1.61; O 127: 2.39 -1.84 0.48; O 115: 3.34 1.17 -0.21; O 129: -0.21 -0.52 -3.56; Ga 31: 0.20 -2.21 -2.97; Zn 50: 1.93 -3.14 1.86; O 145: -2.11 -1.15 4.11; Ga 42: -3.54 -0.45 3.11", "about_this_form": ["A wider search in r²SCAN has since found a lower form at this site and charge."], "nuclei": [{"nucleus": "²H of atom 167", "is": "an H on metal", "neighbours_(and_how_many_O_each_metal_has)": "In at 1.75 Å (3 O); nearest O at 2.96 and 3.03 Å", "C_Q_MHz": {"r²SCAN": 0.062, "LAK": 0.065, "HSE06": 0.063}, "η": {"r²SCAN": 0.01, "LAK": 0.01, "HSE06": 0.01}}, {"nucleus": "¹⁷O of atom 89", "is": "the most changed O within 4 Å", "neighbours_(and_how_many_O_each_metal_has)": "Zn at 1.85 Å (3 O), Ga at 1.89 Å (4 O), In at 2.12 Å (3 O)", "from_the_defect_Å": 2.71, "in_the_perfect_film": "Ga at 1.83 Å (4 O), Zn at 1.94 Å (4 O), In at 2.08 Å (4 O)", "moved_from_there_Å": 0.15, "in_the_perfect_film_in_r²SCAN": {"C_Q_MHz": -4.73, "η": 0.72}, "C_Q_MHz": {"r²SCAN": 4.7, "LAK": 4.31, "HSE06": 4.85}, "η": {"r²SCAN": 0.81, "LAK": 0.85, "HSE06": 0.84}}, {"nucleus": "¹¹⁵In of atom 18", "is": "the nearest metal to an H on metal", "neighbours": "O at 2.02, 2.12 and 2.14 Å; H at 1.75 Å; nearest metal Zn at 2.97 Å", "from_the_defect_Å": 1.75, "in_the_perfect_film": "O at 2.02, 2.07, 2.08 and 2.10 Å; nearest metal Zn at 2.78 Å", "moved_from_there_Å": 0.17, "in_the_perfect_film_in_r²SCAN": {"C_Q_MHz": 340, "η": 0.72}, "C_Q_MHz": {"r²SCAN": -405, "LAK": -394, "HSE06": -423}, "η": {"r²SCAN": 0.35, "LAK": 0.36, "HSE06": 0.36}}], "other_atoms_within_4_Å": {"columns": "the atom (and its neighbours), its distance from the defect in Å, C_Q in MHz in the perfect film in r²SCAN, the same here in r²SCAN, LAK and HSE06, and η here in r²SCAN", "rows": ["Zn 71 (3 O, was 4 O) 2.49 35.3 57.8 58.6 58.7 0.32", "In 13 (4 O, was 5 O) 2.51 -244 -332 -326 -356 0.80", "O 131 (Zn4) 2.70 -2.43 2.32 2.24 2.35 0.61", "Zn 55 (4 O) 2.87 38.1 38.0 38.7 38.4 0.44", "O 76 (InGa2Zn) 2.92 3.94 4.40 4.20 4.55 0.74", "O 74 (In2Ga) 2.96 6.06 6.28 5.79 6.56 0.38", "O 94 (InZn2) 3.03 5.52 5.23 4.75 5.45 0.63", "O 127 (InGaZn) 3.06 5.56 5.60 5.13 5.82 0.14", "O 115 (In3) 3.54 5.99 5.76 5.16 6.11 0.41", "O 129 (InGaZn) 3.60 5.52 5.84 5.36 6.05 0.24", "Ga 31 (4 O) 3.71 -15.6 -18.3 -18.3 -19.3 0.39", "Zn 50 (4 O) 3.73 11.7 -15.8 -15.9 -16.5 0.94", "O 145 (Ga2Zn) 3.77 4.22 4.55 4.22 4.73 0.75", "Ga 42 (4 O) 3.93 15.5 17.7 17.7 18.2 0.35"]}, "run_times": ["r²SCAN ground state, with core levels and field gradients, in VASP, 2 runs (168 atoms): 566 to 794 s each on 16 vCPUs (AMD EPYC, Intel Xeon).", "LAK ground state, with core levels and field gradients, in VASP (168 atoms): 1,064 s on 16 vCPUs (Intel Xeon).", "HSE06 ground state, with core levels and field gradients, in VASP (168 atoms): 3,855 s on 16 vCPUs (AMD EPYC)."]}